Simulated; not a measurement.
{"formula": "CsAg2AuS2", "space_group": "C2/m", "property": "refractive index and optical absorption", "method": {"name": "r²SCAN+rVV10 by independent particles, moved to HSE06's gap, without excitons, local fields, phonons or spin–orbit coupling", "program": "dft", "known_error": "In our tests on 54 crystals with direct gaps over 1.2 eV, it missed the refractive index measured below the gap by 3% on average, while Abbe numbers were about a quarter too high, and absorption near the edge was often only half the measured."}, "notes": ["If p, d or f levels of Au form a band edge, spin–orbit coupling mixes them, which can brighten a weak or forbidden transition, though not one that parity forbids, and can shrink the spread between polarisations.", "The onsets share the error of HSE06's gap. In our tests on 80 compounds of Cu or Ag, HSE06 missed the measured gap by 0.35 eV on average, and was usually too narrow.", "Coordinates of k are in the reciprocal axes of the conventional cell.", "The remaining notes are on the crystal's structure and ground state.", "r²SCAN+rVV10 puts Cu's and Ag's filled d levels too high, so such a compound's gap is typically 0.6 to 1.1 eV too narrow, and can close."], "caution": "Some of these results are doubtful; see the notes after them.", "values": {"refractive_index_at_long_wavelengths": 2.31, "electronic_permittivity": 5.34, "refractive_index_at_589_nm": 2.48, "refractive_index_at_589_nm_by_polarisation": {"at 11° from c": 2.32, "along b": 2.46, "at 13° from a": 2.64}, "birefringence_at_long_wavelengths": 0.222, "birefringence_at_589_nm": 0.32, "abbe_number": 9.1, "onset_of_direct_absorption_at_1_per_μm_eV": 3.15, "onset_above_band_gap_eV": 0.58, "onset_of_direct_absorption_at_10_per_μm_eV": 3.3, "direct_absorption_at_589_nm_per_μm": 0, "efficiency_of_an_ideal_solar_cell_0.5_μm_thick_by_direct_absorption_percent": 2.8}, "structure": {"cell": {"a": 10.511, "b": 5.871, "c": 5.5, "beta": 92.16}, "sites": [["Cs", "2a", 0, 0, 0], ["Ag", "4f", 0.25, 0.25, 0.5], ["Au", "2d", 0, 0.5, 0.5], ["S", "4i", 0.3353, 0, 0.2043]], "relaxed_in": "r²SCAN+rVV10", "starting_structure": "a calculated one from the Open Quantum Materials Database"}, "ground_state": {"method": "r²SCAN+rVV10", "program": "dft", "energy_above_hull_meV_per_atom": 5, "magnetic_order": "none"}, "notes_on_the_results": {"notes": ["Every transition is moved up by 0.63 eV, which makes the least direct gap 2.99 eV, as in HSE06. The band gap in HSE06 is 2.56 eV, and without phonons nothing is absorbed between the two.", "The transition across r²SCAN+rVV10's least direct gap, at the zone-boundary point k = (0, 0, 0.5), is weak: its Kane energy 2|p|²/m is 0.71 eV, as a mean over polarisations. The first transition at that point whose mean Kane energy is 1 eV or more lies 0.21 eV higher.", "Some polarisation reaches 1 per μm at 3.07 eV, and at 3.25 eV all of them do, a spread of 0.18 eV. The first polarisation lies along b and the last at 13° from c, 90° apart.", "Up to 10 eV, the mean ε₂, smoothed by 0.1 eV, has peaks of 5.6 at 4.1 eV, 6.9 at 5.9 eV and 3.4 at 8.7 eV.", "Sunlight (AM1.5G) offers 5.4 mA/cm² above the band gap of 2.56 eV, of which a film 500 nm thick on a mirror, with no reflection at its front, absorbs 1.4 by direct transitions. With only the radiative loss of a perfect absorber with that gap, a film's efficiency would be 2.8%. With so indirect a gap a real film also absorbs with a phonon's help, as silicon does, and could be far more efficient.", "Spin–orbit coupling, which is left out, narrows the least direct gap by 0.12 eV, and may move the onsets by as much."]}, "run_times": {"this_property": ["HSE06 single point with band energies (6 atoms, 50 k-points, bands at 3 k-points): 11 s on 16 vCPUs (AMD EPYC).", "r²SCAN+rVV10 single point with independent-particle optics (6 atoms, 96 k-points, 48-point k-mesh for the optics, 70 bands, k·p interpolation between the k-points): 27 s on 4 vCPUs (Intel Xeon).", "r²SCAN+rVV10 single point with independent-particle optics (6 atoms, 96 k-points, 1 k-point for the optics, 12 empty bands): 18 s on 4 vCPUs (Intel Xeon).", "Together these used 5.9 vCPU-minutes."]}}